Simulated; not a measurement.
{"formula": "Mn2Si2O7", "space_group": "C2/m", "property": "magnetocrystalline anisotropy and orbital moments", "method": {"name": "r²SCAN with spin–orbit coupling, in the projected form, by second variation", "program": "dft", "known_error": "Our tests hardly cover such a crystal, and so don't give its error. r²SCAN has no unique form for spins that can tilt. On 60 random magnets with small cells, in the DFT code but with older PAW data and coarser k-meshes, the spin–orbit part in its multicollinear form, which we trust less, differed from the projected form's by a median of 21%, and had the other sign for 6. In the projected form, second variation came within 10% of self-consistent runs for 56 of the 58 of those that had both."}, "notes": ["Spin–orbit coupling is added to the collinear state by second variation. In r²SCAN the spin moments within atomic spheres are Mn ±3.24 μB. This calculation leaves out the U, so its moments and gap differ from the ground state's. Without spin–orbit coupling, and on a rough k-mesh, the gap is about 1.9 eV.", "None of the insulators with first-row d³ or high-spin d⁵ ions that we set against measurement had a measured anisotropy over 0.3 meV per magnetic atom. Where the calculated one was larger, PBE and r²SCAN have differed by as much as a factor of two or three.", "The anisotropy is for 0 K, and includes the dipolar energy. We haven't tested the orbital moments against measurements.", "An element's sites are numbered as they come in the structure.", "The remaining notes are on the crystal's structure and ground state.", "In our tests on oxides, the gap in r²SCAN with a U missed measured ones by 0.5 eV on average, and was about as often too wide as too narrow.", "r²SCAN+U can choose the wrong magnetic order, or give one to a crystal that really has none."], "caution": "Some of these results are doubtful; see the notes after them.", "structure": {"cell": {"a": 6.753, "b": 8.069, "c": 4.753, "beta": 109.55}, "sites": [["Mn", "4g", 0, 0.3133, 0], ["Si", "4i", 0.2042, 0, 0.4037], ["O", "2c", 0, 0, 0.5], ["O", "4i", 0.3983, 0, 0.7264], ["O", "8j", 0.2112, 0.1644, 0.2125]], "relaxed_in": "r²SCAN+U (U = 1.7 eV on Mn)", "starting_structure": "a calculated one from the Open Quantum Materials Database"}, "values": {"anisotropy_constant_MJ_per_m3": 1.77, "anisotropy_energy_meV_per_magnetic_atom": 0.67, "easy_axis": "[3 0 −4]", "hard_axis": "b", "direction_is_clear_of_the_known_error": null, "orbital_moments_μB": {"spins along [3 0 −4]": {"Mn": -0.024, "O3": -0.002}, "spins along [0.69 0 1]": {"Mn": -0.003, "O3": 0.0}}}, "ground_state": {"method": "r²SCAN+U", "program": "dft", "energy_above_hull_meV_per_atom": 56, "magnetic_order": "antiferromagnetic"}, "notes_on_the_results": {"notes": ["In the calculated order, spins are opposed in all of the Mn–Mn pairs at 3.01 Å and in all at 3.53 Å. The real crystal's pattern can be another.", "These values may be far off, even in sign, since it is an insulator whose Mn has 4 of one spin's d orbitals, and none of the other's, over 80% full.", "The easiest direction comes out as [3 0 −4]. Spins along [0.69 0 1] cost 0.67 meV per magnetic atom more, and along b, the hardest, 0.70. The barrier between the first two is K = 1.77 MJ/m³.", "In meV per magnetic atom, the energy along [0.69 0 1] less that along [3 0 −4] is made of +0.68 from spin–orbit coupling in second variation and −0.01 from the dipolar fields between the atoms (without a sample's shape). Half the change in each element's spin–orbit energy is Mn +0.70, Si +0.00, O −0.01. That splits what two elements cause together equally between them, and would add up to the first part if second order were exact.", "Orbital moments are means over a site's atoms, projected on orthogonalised (Löwdin) atomic orbitals, in second variation, and positive where parallel to the atom's spin.", "The dipolar part is summed over the spin density of the run without spin–orbit coupling. It leaves out each atom's field on itself, taking an atom to be all the points that lie nearest to it. With touching spheres as the atoms, it would be +0.02 meV per magnetic atom, in place of −0.01.", "In its projected form, r²SCAN sees the spin density only along the direction that is being tested, so a tilt of the spins away from that direction has no exchange field.", "The finest k-mesh has 640 points, with a smearing of 0.05 eV. The directions are compared by their free energies at that smearing. The PAW data and the cutoff, of 594 eV, are the defaults of the DFT code.", "The remaining notes are on the crystal's structure and ground state.", "In rougher runs, whose k-points may differ, another magnetic order lies only 2.0 meV per Mn above the one that is given, and has a gap in r²SCAN+U that is about 0.6 eV narrower."]}, "run_times": {"this_property": ["r²SCAN single point (11 atoms, 80 k-points, spin-polarised): 24 s on 4 vCPUs (Intel Xeon).", "NumPy and SciPy, dipolar sum over the spin density: 9 s on 4 vCPUs (Intel Xeon).", "r²SCAN single point with force-theorem magnetic anisotropy, continued from the converged state (11 atoms, 80 k-points, 640-point k-mesh for the non-self-consistent bands, spin-polarised): 3.0 min on 4 vCPUs (Intel Xeon).", "Together these used 14 vCPU-minutes."]}}